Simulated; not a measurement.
{"formula": "SiC", "space_group": "F-43m", "property": "the optical frequencies, with the atoms that move in each", "method": {"name": "lattice dynamics at Γ, starting from the crystal as relaxed in rev-vdW-DF2", "program": "VASP 6.6.1", "run_in": "rev-vdW-DF2", "as_run": ["VASP calculated the vibrations at Γ from displacements in rev-vdW-DF2, for the relaxed crystal."], "in_general": "The harmonic frequencies at the zone centre of the primitive cell are calculated in the ground state's own method and magnetic order, for a metal or an insulator. They leave out the longitudinal shift, anharmonicity and the rest of the zone, so they can't show that a crystal is stable. Against 15 or more crystals' measurements, r²SCAN's and HSE06's highest frequency was typically 2 or 3% off, more if soft. Our DFT code gives the force constants, or VASP the forces on displaced atoms, from which our own scripts take them. The scripts impose the crystal's symmetry and the acoustic sum rule, and find the modes."}, "notes": ["VASP calculated the vibrations at Γ from displacements in rev-vdW-DF2, for the relaxed crystal."], "values": {"lowest_optical_vibration_at_Γ_in_cm⁻¹": 779, "highest_vibration_at_Γ_without_the_longitudinal_shift_in_cm⁻¹": 779}, "structure": {"cell": {"a": 4.373}, "sites": [["Si", "4a", 0, 0, 0], ["C", "4c", 0.25, 0.25, 0.25]], "relaxed_in": "rev-vdW-DF2", "starting_structure": "a measured one from the Crystallography Open Database"}, "notes_on_the_results": {"notes": ["Optical vibrations at Γ in cm⁻¹: 779 (×3). Its kinetic energy is 70% C and 30% Si. In a polar crystal these are the transverse frequencies.", "Each element's frequency in cm⁻¹, if one of its atoms moved in every primitive cell, all in step, with the other atoms held, as a root mean square over sites and directions: Si 426 and C 652. That leaves out the forces between an atom and its own copies, the nearest 3.1 Å away, so an atom that moved alone could be far faster. The root mean square of all the frequencies at Γ, with the three acoustic ones as zero, is 551 cm⁻¹."]}, "run_times": {"this_calculation": ["VASP, rev-vdW-DF2 forces in one displaced cell for Γ phonons, 2 runs (2 atoms, 432 k-points): 15 to 52 s each on 16 vCPUs."]}}